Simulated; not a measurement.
{"formula": "RbReF6", "space_group": "R-3m", "property": "magnetic ordering temperature, exchange couplings and magnons", "method": {"name": "r²SCAN fit to collinear orders' energies, with a classical Monte Carlo", "program": "The DFT code and UppASD 6.0.2", "known_error": "On insulators in our tests, it came within a quarter of the measured ordering temperature for 8 of 17, and was mostly too high."}, "notes": ["These values belong to the calculated collinear order, which may well not be the real one, and another order would have others.", "The couplings are from the energies of collinear orders, with the relaxed crystal held. 16 runs were made, in cells of up to 32 atoms. The k-meshes have 40 to 84 points. The order's distortion, which is averaged out of the structure, is left out of these runs too. It lowers the calculated order, so the model can understate that order's stability and its ordering temperature.", "The Curie–Weiss temperature is much rougher than an ordering temperature, and can have the wrong sign where couplings compete.", "With the same couplings, quantum spins S would have mean-field and Curie–Weiss temperatures (S + 1)/S times as large as these classical ones.", "The values leave out spin–orbit coupling.", "The remaining notes are on the crystal's structure and ground state.", "The magnetic orders were compared without spin–orbit coupling, which is strong on Re, and can change which is lowest.", "r²SCAN can choose the wrong magnetic order, or give one to a crystal that really has none."], "caution": "Some of these results are doubtful; see the notes after them.", "values": {"curie_temperature_K": null}, "structure": {"cell": {"a": 7.731, "c": 7.671}, "sites": [["Rb", "3a", 0, 0, 0], ["Re", "3b", 0, 0, 0.5], ["F", "18h", 0.1135, 0.8865, 0.6468]], "relaxed_in": "r²SCAN", "starting_structure": "a calculated one, made by putting other elements into a structure from the Materials Project or the Crystallography Open Database and relaxing it with the learned potential PET-OMat"}, "ground_state": {"method": "r²SCAN", "program": "dft", "energy_above_hull_meV_per_atom": 0, "magnetic_order": "ferromagnetic", "kind_of_order_is_decided_in_this_method": false}, "notes_on_the_results": {"notes": ["Those differ slightly, which adds to the error of any difference between the runs, and can by itself fail a check.", "The fit is too poor for any of the figures below to be given as a value. Such a misfit comes from couplings of more than two spins, from orbitals that are filled differently in different orders, or from longer couplings than could be fitted.", "They are fitted to E = −Σ J e·e over pairs of unit vectors, so a positive J favours parallel spins. There are 5 couplings, out to 9.3 Å, which take in those of longer bonds. Of the couplings, 2 are too small to tell from none, and taken as none. The fit misses the energies by 4.0 meV per spin, where those energies span 45 meV per spin. The spins are Re 2.0 μB, by the orders' net moments.", "The chief couplings in meV, each with the first atom's number of such neighbours: Re–Re +6.08 (6 at 5.14 Å), −4.14 (2 at 7.67 Å), −5.55 (6 at 7.73 Å).", "All of one atom's couplings add up to: Re −5.12 meV.", "Cooled in UppASD, the model ends in another collinear order, 18 meV per spin below this order. In that state the Re–Re pairs at 5.14 Å that are parallel in this order have a mean cosine of +0.33, and the Re–Re pairs at 7.73 Å that are parallel in this order have a mean cosine of −0.33.", "In a classical Monte Carlo (UppASD) the cooled state orders at 69 K, against 122 K in mean field. That state isn't the collinear order that was calculated. The Curie–Weiss temperature is −20 K for these classical spins.", "The remaining notes are on the crystal's structure and ground state.", "The magnetic order is undecided, since the lowest states are too close to rank with confidence.", "A distortion to a lower symmetry strains the crystal by up to 2.0% and shifts atoms by up to 0.02 Å, which is averaged out in the structure that is given.", "Without a U, the gap in r²SCAN of a compound with moments on an open d shell can be several times too narrow."]}, "run_times": {"this_property": ["r²SCAN single point, 12 runs (spin-polarised): from 8 s (16 atoms, 75 k-points) to 34 s (32 atoms, 40 k-points) on 16 vCPUs, summing to 3.6 min.", "r²SCAN single point, 2 runs (16 atoms, 80 k-points, spin-polarised): 35 to 49 s each on 4 vCPUs (Intel Xeon).", "r²SCAN single point, 2 runs (32 atoms, 49 k-points, spin-polarised): 11 to 15 s each on 16 vCPUs.", "UppASD, classical Heisenberg Monte Carlo temperature scan with the model's ground state (1 spin and 7 couplings per cell, supercells of some thousands of spins): 38 s on 16 vCPUs (AMD EPYC).", "Together these used 80 vCPU-minutes."]}}